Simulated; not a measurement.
{"material": "Au(001) on KBr(001) (rock salt structure)", "family": "metal films on oxides and halides", "design": {"metal": "Au(001)", "substrate": "KBr(001)"}, "interface": "Au(001) on KBr(001) (rock salt structure)", "metal_structure": "fcc", "model": "A clean film on a clean face, at 0 K. It is strained to a common cell with at least six of its atoms to a layer, and never to a smaller one or a multiple of that, even where the two lattices match, so it usually meets the face at many different sites. The work of adhesion is the work to part them, or twice the metal's surface energy if that is less. The contact angle follows from it by the Young–Dupré equation.", "method": "r²SCAN+rVV10 with PAW, in the DFT code. The learned potential PET-MAD searched for the face's reconstruction and the film's placing, and DFT relaxed the lowest that it found, with the ceramic's lower half held and the film's outer layers rigid. There is no dipole correction. Each material's crystal, the ceramic's surface energy and the metal's were calculated once beforehand, and aren't among this design's timed runs. The crystals are from the DFT code, and a surface energy whose method isn't given above is from the DFT code.", "check_against_measurements": {"summary": "The work of adhesion was compared with published wetting, mostly read at second hand (Harding 1970, Ogino 1973, Li 1992, Gladkikh 2015, and others). Nearly all is of liquid drops, whose works were divided by 0.78, the median ratio of the liquids' measured tensions to the calculated surface energies. On 46 pairs, changes were 0.73 J/m² off, against 0.84 for predicting none, but changes of substrate alone were no better than predicting none, and Fe, Co and Ni on silica came out about 1 J/m² too low. So the least change is supported only for a change of metal. A single contact angle, fitted to all pairs, does better, at 0.60. Pairs that reacted in the laboratory were left out, though some are allowed here, such as Ti on MgO. The angle was not scored, and the height and the barrier are unchecked. Three pairs that were found later, on Y₂O₃ and BaTiO₃, were missed by 0.4 to 0.6 J/m², and leave those figures nearly as they are. Only 16 of the listed crystals were compared, so the rest are unchecked, as are films of Sb, Bi and compounds.", "properties": {"work of adhesion": {"bar": "missed, with an error in a change of 0.73 J/m² where at most 0.45 was allowed, and 73% of signs right where 80% were needed", "least_change_taken_as_resolved": "0.8 J/m²"}}, "failed": {"a work of adhesion's change between two substrates": "an error in a change of 0.68 J/m², against a bar of 0.45 and 0.60 for predicting no change"}}, "work_of_adhesion_J_per_m2": 0.45, "work_to_part_J_per_m2": 0.45, "work_to_part_before_sides_relax_J_per_m2": 0.46, "work_to_part_by_PET_MAD_J_per_m2": 0.17, "given_back_as_sides_relax_J_per_m2": {"film": 0.01, "ceramic": 0.0}, "contact_angle_degrees": 132, "metal_surface_energy_J_per_m2": 1.39, "ceramic_surface_energy_mean_of_both_faces_J_per_m2": 0.19, "first_layer_above_highest_ceramic_atom_angstrom": 3.01, "first_layer_to_nearest_ceramic_atom": {"Au–Br": {"least_angstrom": 3.01, "mean_angstrom": 3.56, "film_atoms": 13, "film_atoms_near_the_least": 4, "near_means_within_angstrom": 0.35}, "Au–K": {"least_angstrom": 3.22, "mean_angstrom": 3.61, "film_atoms": 13, "film_atoms_near_the_least": 7, "near_means_within_angstrom": 0.35}}, "in_the_top_angstrom_of_a_cell_of_the_bare_face": "1 Br and 1 K", "area_angstrom2": 106.8, "film_principal_strains": [-0.0113, -0.0113], "angle_as_laid_between_film_shortest_in_plane_bond_and_face_shortest_repeat_degrees": 29.7, "k_mesh": [3, 3, 1], "electron_barrier_with_HSE06_edges_eV": 2.9, "ceramic_HSE06_gap_on_its_mesh_eV": 5.69, "barrier_range_over_the_middle_atoms_eV": 0.09, "barrier_definition": "The bulk's HSE06 conduction edge, lined up on the electrostatic potential at the slab's middle atoms, less the slab's r²SCAN+rVV10 Fermi level. The range is the span of those atoms' line-ups. That span is between single sites of a thin, relaxed slab, and isn't the mean's error. In 173 test designs the innermost atoms alone moved the mean by at most about 0.25 eV.", "crystals": ["KBr is indexed in Fm-3m, with a = 6.537 Å, as DFT relaxed it. It started from the Crystallography Open Database's entry 9008650, which PET-MAD relaxed first."], "structure_relaxed_by_PET_MAD": {"cell_angstrom": [[4.622, 9.244, 0.0], [-9.244, 4.622, 0.0], [0.0, 0.0, 27.091]], "elements": ["Br", "Br", "Br", "Br", "Br", "K", "K", "K", "K", "K", "Br", "Br", "Br", "Br", "Br", "K", "K", "K", "K", "K", "Br", "Br", "Br", "Br", "Br", "K", "K", "K", "K", "K", "Au", "Au", "Au", "Au", "Au", "Au", "Au", "Au", "Au", "Au", "Au", "Au", "Au", "Au", "Au", "Au", "Au", "Au", "Au", "Au", "Au", "Au", "Au", "Au", "Au", "Au", "Au", "Au", "Au", "Au", "Au", "Au", "Au", "Au", "Au", "Au", "Au", "Au", "Au", "Au", "Au", "Au", "Au", "Au", "Au", "Au", "Au", "Au", "Au", "Au", "Au", "Au"], "positions_angstrom": [[-2.311, 6.929, 5.5], [-2.311, 11.551, 5.5], [-6.933, 6.929, 5.5], [2.312, 6.929, 5.5], [-2.311, 2.307, 5.5], [-4.62, 4.617, 5.517], [-4.62, 9.239, 5.517], [-4.62, 13.861, 5.517], [0.002, 4.617, 5.517], [0.002, 9.239, 5.517], [-4.622, 4.622, 8.8], [-4.622, 9.244, 8.8], [0.0, 0.0, 8.8], [-0.0, 4.622, 8.8], [-0.0, 9.244, 8.8], [-2.311, 6.933, 8.8], [-2.311, 11.555, 8.8], [-6.933, 6.933, 8.8], [2.311, 6.933, 8.8], [-2.311, 2.311, 8.8], [-2.32, 6.93, 12.042], [-2.331, 11.564, 12.086], [-6.954, 6.914, 12.162], [2.304, 6.946, 12.093], [-2.293, 2.319, 12.159], [-4.62, 4.621, 12.129], [-4.622, 9.248, 12.141], [-9.251, 4.602, 12.087], [-0.014, 4.652, 12.115], [-0.023, 9.234, 12.144], [6.423, 17.328, 15.266], [2.876, 11.989, 15.221], [0.372, 10.566, 15.312], [3.944, 15.895, 15.286], [1.448, 14.478, 15.304], [-1.034, 13.049, 15.316], [-3.537, 11.632, 15.266], [2.518, 18.386, 15.296], [0.039, 16.964, 15.308], [-2.463, 15.537, 15.223], [4.289, 9.494, 15.351], [-1.394, 19.443, 15.292], [5.366, 13.418, 15.34], [3.759, 7.536, 17.404], [4.825, 11.456, 17.396], [2.333, 10.037, 17.4], [5.894, 15.373, 17.408], [3.396, 13.932, 17.396], [0.925, 12.518, 17.401], [-1.581, 11.099, 17.41], [4.474, 17.85, 17.399], [1.985, 16.43, 17.412], [-0.518, 15.013, 17.397], [-2.99, 13.596, 17.397], [0.56, 18.926, 17.399], [-1.928, 17.489, 17.403], [6.425, 17.322, 19.541], [2.87, 11.989, 19.541], [0.381, 10.567, 19.541], [3.937, 15.9, 19.541], [1.448, 14.478, 19.541], [-1.041, 13.056, 19.541], [-3.53, 11.634, 19.541], [2.514, 18.389, 19.541], [0.026, 16.967, 19.541], [-2.463, 15.545, 19.541], [4.292, 9.5, 19.541], [-1.397, 19.456, 19.541], [5.359, 13.411, 19.541], [3.759, 7.545, 21.591], [4.826, 11.456, 21.591], [2.337, 10.034, 21.591], [5.892, 15.367, 21.591], [3.403, 13.945, 21.591], [0.914, 12.522, 21.591], [-1.574, 11.1, 21.591], [4.47, 17.856, 21.591], [1.981, 16.434, 21.591], [-0.508, 15.011, 21.591], [-2.996, 13.589, 21.591], [0.559, 18.922, 21.591], [-1.93, 17.5, 21.591]]}, "structure_relaxed_by_DFT": {"cell_angstrom": [[4.622, 9.244, 0.0], [-9.244, 4.622, 0.0], [0.0, 0.0, 27.091]], "elements": ["Br", "Br", "Br", "Br", "Br", "K", "K", "K", "K", "K", "Br", "Br", "Br", "Br", "Br", "K", "K", "K", "K", "K", "Br", "Br", "Br", "Br", "Br", "K", "K", "K", "K", "K", "Au", "Au", "Au", "Au", "Au", "Au", "Au", "Au", "Au", "Au", "Au", "Au", "Au", "Au", "Au", "Au", "Au", "Au", "Au", "Au", "Au", "Au", "Au", "Au", "Au", "Au", "Au", "Au", "Au", "Au", "Au", "Au", "Au", "Au", "Au", "Au", "Au", "Au", "Au", "Au", "Au", "Au", "Au", "Au", "Au", "Au", "Au", "Au", "Au", "Au", "Au", "Au"], "positions_angstrom": [[-2.311, 6.929, 5.5], [-2.311, 11.551, 5.5], [-6.933, 6.929, 5.5], [2.312, 6.929, 5.5], [-2.311, 2.307, 5.5], [-4.62, 4.617, 5.517], [-4.62, 9.239, 5.517], [-4.62, 13.861, 5.517], [0.002, 4.617, 5.517], [0.002, 9.239, 5.517], [-4.622, 4.622, 8.8], [-4.622, 9.244, 8.8], [0.0, 0.0, 8.8], [0.0, 4.622, 8.8], [0.0, 9.244, 8.8], [-2.311, 6.933, 8.8], [-2.311, 11.555, 8.8], [-6.933, 6.933, 8.8], [2.311, 6.933, 8.8], [-2.311, 2.311, 8.8], [-2.31, 6.925, 12.058], [-2.327, 11.57, 12.09], [-6.947, 6.916, 12.127], [2.311, 6.946, 12.103], [-2.289, 2.321, 12.129], [-4.617, 4.63, 12.046], [-4.602, 9.252, 12.073], [-9.24, 4.606, 12.012], [-0.014, 4.65, 12.036], [-0.021, 9.227, 12.075], [6.42, 17.326, 15.106], [2.874, 11.99, 15.07], [0.365, 10.562, 15.17], [3.936, 15.898, 15.124], [1.445, 14.482, 15.151], [-1.031, 13.046, 15.166], [-3.533, 11.626, 15.096], [2.514, 18.381, 15.14], [0.038, 16.963, 15.162], [-2.462, 15.535, 15.068], [4.287, 9.488, 15.199], [-1.394, 19.439, 15.143], [5.365, 13.421, 15.189], [3.761, 7.532, 17.208], [4.824, 11.453, 17.199], [2.334, 10.033, 17.208], [5.894, 15.374, 17.214], [3.396, 13.931, 17.2], [0.928, 12.515, 17.21], [-1.585, 11.099, 17.221], [4.474, 17.845, 17.202], [1.987, 16.427, 17.226], [-0.52, 15.011, 17.204], [-2.99, 13.593, 17.199], [0.561, 18.926, 17.203], [-1.931, 17.485, 17.214], [6.425, 17.317, 19.308], [2.87, 11.984, 19.308], [0.381, 10.562, 19.308], [3.936, 15.895, 19.308], [1.447, 14.473, 19.308], [-1.042, 13.051, 19.308], [-3.53, 11.629, 19.308], [2.514, 18.384, 19.308], [0.025, 16.962, 19.308], [-2.464, 15.54, 19.308], [4.292, 9.495, 19.308], [-1.397, 19.451, 19.308], [5.358, 13.406, 19.308], [3.758, 7.54, 21.358], [4.825, 11.451, 21.358], [2.336, 10.029, 21.358], [5.892, 15.362, 21.358], [3.403, 13.94, 21.358], [0.914, 12.518, 21.358], [-1.575, 11.095, 21.358], [4.47, 17.851, 21.358], [1.981, 16.428, 21.358], [-0.508, 15.006, 21.358], [-2.997, 13.584, 21.358], [0.558, 18.917, 21.358], [-1.93, 17.495, 21.358]]}, "notes_on_the_results": {"warnings": ["The ceramic itself would cleave for less than the work of adhesion, at 0.37 J/m²."]}, "run_times": ["search of a film's placings with PET-MAD (82 atoms): 34 s on 16 vCPUs (AMD EPYC).", "r²SCAN+rVV10 relaxation of a slab, 5 runs (30 to 82 atoms): 33 to 445 s each on 16 vCPUs (AMD EPYC, Intel Xeon).", "r²SCAN+rVV10 relaxation of a joined cell (82 atoms): 163 s on 16 vCPUs (AMD EPYC).", "r²SCAN+rVV10 relaxation of a bare slab, 2 runs (30 atoms): 63 to 87 s each on 16 vCPUs (AMD EPYC, Intel Xeon).", "r²SCAN+rVV10 relaxation of a bare film in the DFT code, 2 runs (52 atoms): 80 to 182 s each on 16 vCPUs (Intel Xeon).", "r²SCAN+rVV10 single point of a crystal (2 atoms): 4 s on 16 vCPUs (AMD EPYC).", "HSE06 single point of a crystal (2 atoms): 5 s on 16 vCPUs (AMD EPYC).", "r²SCAN+rVV10 single point of a joined cell (82 atoms): 38 s on 16 vCPUs (AMD EPYC)."]}